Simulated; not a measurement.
{"formula": "Y4AlSe2S", "space_group": "P2/m", "property": "plasma frequency and Fermi velocity", "method": {"name": "r²SCAN", "program": "The DFT code and BoltzTraP2 26.3.1", "known_error": "In our tests on 28 metals, its plasma frequencies missed the measured ones by 13% in the median and were mostly too high, most of all in the magnets Fe and FeSn, at 1.7 and 2.6 times the measured."}, "notes": ["BoltzTraP2 interpolated the bands from 2124 irreducible k-points. The sums over the Fermi surface are at 300 K, without spin–orbit coupling. The plasma frequency is Drude's, unscreened. All electrons are taken to have one mean free path λ, which isn't calculated. Correlations that make electrons heavier are left out."], "structure": {"cell": {"a": 7.145, "b": 3.97, "c": 7.197, "beta": 108.46}, "sites": [["Y", "2m", 0.2549, 0, 0.7643], ["Y", "2n", 0.2522, 0.5, 0.2464], ["Al", "1a", 0, 0, 0], ["Se", "1f", 0, 0.5, 0.5], ["Se", "1g", 0.5, 0, 0.5], ["S", "1e", 0.5, 0.5, 0]], "relaxed_in": "r²SCAN", "starting_structure": "a calculated one from the Alexandria database"}, "values": {"plasma_frequency_eV": 3.5, "rms_fermi_velocity_1e5_m_per_s": 5.73, "resistivity_times_mean_free_path_1e-16_ohm_m2": 24.6, "lowest_plasma_frequency_eV": 3.16, "highest_plasma_frequency_eV": 4.03, "resistivity_times_mean_free_path_along_best_axis_1e-16_ohm_m2": 20.3, "resistivity_times_mean_free_path_along_worst_axis_1e-16_ohm_m2": 29.0}, "ground_state": {"method": "r²SCAN", "program": "dft", "energy_above_hull_meV_per_atom": 65, "magnetic_order": "none"}, "notes_on_the_results": {"notes": ["The plasma frequency is 4.03 eV at 8° from [10−1], 3.25 along b and 3.16 at 8° from [101], with a root mean square of 3.50. On their own k-mesh, these sums have 0.35 states per eV and atom at the Fermi level.", "The resistivity times λ is 20.3 × 10⁻¹⁶ Ω m² at 8° from [10−1], 26.2 along b and 29.0 at 7° from [101], with a harmonic mean of 24.6."]}, "run_times": {"this_property": ["r²SCAN single point with band energies, 7 runs (8 atoms, 240 k-points): from 8 s (bands at 113 k-points) to 29 s (bands at 2,124 k-points) on 16 vCPUs (AMD EPYC), summing to 1.7 min.", "BoltzTraP2, band interpolation and Boltzmann transport, 4 runs (8 atoms): from 4 s (4 bands, 113 irreducible k-points) to 24 s (5 bands, 2,124 irreducible k-points) on 4 vCPUs (AMD EPYC), summing to 39 s.", "Together these used 30 vCPU-minutes."]}}